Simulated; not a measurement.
{"formula": "Hf4Ir3Pd", "space_group": "Pm", "property": "Mössbauer parameters", "of": {"nucleus": "193Ir"}, "method": {"name": "r²SCAN", "program": "dft", "known_error": "These runs use's own PAW data, which differ from the ground state's."}, "notes": ["Spin–orbit coupling is left out, which can move the gradients at and beside Hf and Ir. In our tests it moved some heavy elements' by next to nothing, and Bi's in Bi₂Se₃ by over half.", "Where the asymmetry is near 1, the signs and Vzz's axis say little."], "values": {"sites": {"Ir1": {"isomer_shift_mm_per_s": 1.69, "quadrupole_splitting_mm_per_s": 2.54, "Vzz_1e21_V_per_m2": 16.2, "asymmetry": 0.3, "Vzz_axis": "at 80° to its shortest bond (to Hf)"}, "Ir2": {"isomer_shift_mm_per_s": 1.72, "quadrupole_splitting_mm_per_s": -2.17, "Vzz_1e21_V_per_m2": -12.5, "asymmetry": 0.89, "Vzz_axis": "along b"}, "Ir3": {"isomer_shift_mm_per_s": 1.95, "quadrupole_splitting_mm_per_s": 3.65, "Vzz_1e21_V_per_m2": 23.1, "asymmetry": 0.37, "Vzz_axis": "at 89° to its shortest bond (to Hf)"}}, "mean_isomer_shift_mm_per_s": 1.78}, "structure": {"cell": {"a": 5.377, "b": 4.418, "c": 6.087, "beta": 90.13}, "sites": [["Hf", "1a", 0, 0, 0], ["Hf", "1a", 0.2214, 0, 0.4829], ["Hf", "1b", 0.5043, 0.5, 0.8409], ["Hf", "1b", 0.7165, 0.5, 0.3371], ["Ir", "1a", 0.5319, 0, 0.1133], ["Ir", "1a", 0.6933, 0, 0.6225], ["Ir", "1b", 0.1924, 0.5, 0.211], ["Pd", "1b", 0.0241, 0.5, 0.7105]], "relaxed_in": "r²SCAN", "starting_structure": "a guess, made by putting other elements into another crystal's structure, and relaxing or resizing it with learned potentials"}, "ground_state": {"method": "r²SCAN", "program": "dft", "energy_above_hull_meV_per_atom": 21, "magnetic_order": "none"}, "notes_on_the_results": {"notes": ["The parameters are for atoms at rest. Velocities are for the γ ray of 73 keV. The splitting has the sign of eQVzz, for the ground level's tabulated quadrupole moment Q of +751 mb (Stone, IAEA, INDC(NDS)-0833, 2021). A site's number counts its element's sites in the structure's order.", "By Löwdin's projections in the DFT code, Ir1's d orbitals hold 8.02 electrons, and dxy + dx²−y² − (dxz + dyz)/2 − dz² is −0.03, with z along the axis of Vzz; Ir2's d orbitals hold 8.05 electrons, and dxy + dx²−y² − (dxz + dyz)/2 − dz² is +0.04, with z along the axis of Vzz; Ir3's d orbitals hold 8.03 electrons, and dxy + dx²−y² − (dxz + dyz)/2 − dz² is −0.03, with z along the axis of Vzz. These counts move charge from anions to cations, so they compare only between sites with like neighbours, and to about 0.03 electron. A positive imbalance makes Vzz more positive, but uneven p orbitals, which aren't counted, often outweigh it.", "The isomer shift is against Ir metal, from the density at the nucleus by a straight line that is fitted to the measured shifts of 7 sites. So few sites make the known error itself unsure, and five of them are complex ions, which we calculated in salts of our own choice."]}, "run_times": {"this_property": ["r²SCAN single point with electric field gradients (8 atoms, 2,688 k-points): 3.1 min on 16 vCPUs (Intel Xeon).", "r²SCAN single point with electric field gradients on a coarser k-mesh as a check (8 atoms, 1,296 k-points): 2.0 min on 4 vCPUs (Intel Xeon).", "r²SCAN single point (8 atoms, 576 k-points): 37 s on 16 vCPUs (AMD EPYC).", "Together these used 68 vCPU-minutes."]}}